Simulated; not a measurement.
{"case": "Zr in place of Ti at the interface of TiSi(111) on Si(001)", "method": "The results below are calculated by density functional theory, and not measured. Each follows the name of its functional. The learned potential PET-MAD relaxed 253 starting structures. From its lowest, r²SCAN in our DFT code (PAW, 500 eV, Gaussian smearing of 0.1 eV) relaxed 13 to 0.02 eV/Å on a shifted 3×2 k-mesh, and gave the listed sites' values on 6×4. The slab has a dipole correction. Its two ends are held, at the distance that PET-MAD's relaxation or else the clean cell gave, unless r²SCAN's stress across it was over 0.3 GPa and so reset that. HSE06, also in our DFT code, ran on the whole cell at r²SCAN's structures. Its value is its difference from r²SCAN on 3×2, added to r²SCAN's. Taking that on 2×1 instead moves the energies and shifts that are given by up to 0.01 eV. For 2 of HSE06's sites our DFT code warned that a state with a gap or unpaired electrons might lie lower, which wasn't pursued. Band edges are the bulk crystal's in the same functional, placed in the cell by the potential at its atoms. For the lower density, only each region's lowest site, and any undistorted rival of a distorted one, were relaxed again by r²SCAN in a wider cell, with spin where they had it and values on 2×3. The meshes leave a change of under about 0.03 eV between the densities unresolved. A site has spin only where a moment is given. Nothing has spin–orbit coupling.", "check_against_measurements": "This method failed its check against measurements: r²SCAN missed 14 segregation and partition energies at silicides and germanides by 0.46 eV (root mean square), against 0.28 eV for guessing zero, though nearly all of those rest on one study each and about half weren't at equilibrium. Its shifts at the lowest site missed 22 measured changes in the effective barrier, mostly at unknown densities of dopant, by 0.26 eV, against 0.29 eV for guessing no change, and had the right sign for only 11 of the 15 that were 0.1 eV or more. No measurement tested the segregation energy from the semiconductor's interior, which site is lowest, the barriers themselves, or any value in HSE06 or at the lower density.", "numerical_checks": "In 24 cases at contacts, r²SCAN single points in VASP came within 0.08 eV of our DFT code's for one segregation energy each and any shift, and a finer k-mesh moved those by up to 0.04 eV. A longer search found no lower site for that energy but for a form of Se in Si that only a dense sheet can take. A slab thinner by a fifth moved four dopants' energies at one contact by up to 0.07 eV from the semiconductor's interior and 0.13 eV from the metal's.", "limits": "This is one ordered interface at 0 K, with one dopant atom in each cell. It has no steps, dislocations, vacancies, clusters or second phases, which can dominate a real sample, and nothing tests whether so much of the dopant would dissolve.", "interface": "Calculated figures here are r²SCAN's, unless another method is named. TiSi (FeB type, space group Pnma, with a = 6.51, b = 3.63 and c = 4.99 Å before straining) is laid with its (111) face on Si(001), and its [1 0 −1] direction along the semiconductor's [1 0 0]. The semiconductor has r²SCAN's own lattice, and the contact is strained to fit it, by −0.3% along that direction and +1.3% across it, with a shear strain of 2.8%. This orientation was picked because it fits a small cell, and needn't be the one in which a real film grows. The Si ends in a plane of 6 Si, with 1 bond between those atoms. The next plane has 3 Si, and the one over it 4 Ti and 2 Si. The bonds from the semiconductor to the contact, up to 1.2 times the sum of the covalent radii, are 14 Si–Ti of 2.57 to 3.15 Å and 7 Si–Si of 2.34 to 2.54 Å. The slab has 29 Å of the semiconductor under 16 Å of the contact. The contact's far face is held on the strained crystal's sites, and is bare. Hydrogen closes every bond of the semiconductor's far face. The learned potential PET-MAD searched over where each crystal ends and how the two lie, with single atoms of Ti and Si added or removed, and r²SCAN relaxed 10 of its lowest structures. The lowest of those was taken. Short anneals with that potential then found no lower arrangement of the same atoms. The search may have missed a lower structure, and kept only abrupt ones, so any mixing or further reaction of the two crystals is left out. The structure wasn't compared with a measured one.", "definitions": "The segregation energy is that of the cell with Zr on the lowest site found at the interface, less that with it on the lowest found in one side's interior, both in place of Ti. It is negative where the dopant prefers the interface, which reaches from about 3.9 Å under the boundary to 3.5 Å over it. The boundary is the height at which Si, below, meets TiSi. The energies in sites count from that lowest site at the interface. Every cell is neutral and has one dopant, so in an interior too the dopants form a sheet. Its carriers can pass to the other side, 1 to 2 nm away, so that reference isn't a bulk crystal's at a set Fermi level. The shift is the doped cell's barrier for electrons less the clean cell's, from the electrostatic potential at the deep atoms of each side, so that it includes any band bending in the first 1 to 2 nm. The barrier for holes changes by as much the other way. A barrier lies between the Fermi level and a band edge of bulk Si, and is negative where the Fermi level is in that band. Zr was also tried in place of Si or as an interstitial, with DFT only where the potential put that near the lowest. Sites that replace different atoms are compared at the chemical potentials that the crystals Si and TiSi set.", "dopant_density_in_1e14_per_cm2": 1.12, "segregation_energy_eV": {"from the interior of TiSi": {"r2SCAN": -0.42, "HSE06": -0.43}}, "electron_barrier_shift_eV": {"r2SCAN": -0.01, "HSE06": -0.01}, "lowest_site_at_the_interface": {"relaxed_in": "r2SCAN", "place": "the second atomic layer of TiSi", "sort": "in place of Ti", "height_over_the_boundary_A": 1.0, "neighbours": "8 Si at 2.65 to 2.94 Å and 6 Ti at 3.13 to 3.71 Å", "replaces_atom": 149}, "barriers_eV": {"r2SCAN": {"clean": {"for electrons": 0.38, "for holes": 0.4}, "doped": {"for electrons": 0.37, "for holes": 0.41}}, "HSE06": {"clean": {"for electrons": 0.52, "for holes": 0.63}, "doped": {"for electrons": 0.51, "for holes": 0.64}}}, "at_a_lower_density_in_r2SCAN": {"dopant_density_in_1e14_per_cm2": 0.56, "segregation_energy_eV": {"from the interior of TiSi": -0.42}, "electron_barrier_shift_eV": 0.0, "neighbours_at_the_interface": "8 Si at 2.65 to 2.94 Å and 6 Ti at 3.13 to 3.70 Å"}, "over_all_sorts_of_site_in_r2SCAN": {"lowest_sort": {"at the interface": "in place of Ti", "inside Si": "as an interstitial", "inside TiSi": "in place of Ti"}, "segregation_energy_eV": {"from the interior of Si": -4.3, "from the interior of TiSi": -0.42}, "electron_barrier_shift_eV": -0.01}, "sites": [{"relaxed_in": "r2SCAN", "place": "the interior of Si", "sort": "as an interstitial", "height_over_the_boundary_A": -14.1, "neighbours": "10 Si at 2.51 to 2.83 Å", "moment_muB": {"r2SCAN": 1.2}, "counts_as_the_interface": false, "energy_eV": {"r2SCAN": 4.3}, "raises_the_upper_ends_levels_against_the_lowers_by_eV": {"r2SCAN": 0.24}}, {"relaxed_in": "r2SCAN", "place": "the second atomic layer of TiSi", "sort": "in place of Ti", "height_over_the_boundary_A": 1.0, "neighbours": "8 Si at 2.65 to 2.94 Å and 6 Ti at 3.13 to 3.71 Å", "replaces_atom": 149, "counts_as_the_interface": true, "energy_eV": {"r2SCAN": 0.0, "HSE06": 0.0}, "electron_barrier_shift_eV": {"r2SCAN": -0.01, "HSE06": -0.01}}, {"relaxed_in": "r2SCAN", "place": "the second atomic layer of TiSi", "sort": "in place of Ti", "height_over_the_boundary_A": 1.4, "neighbours": "8 Si at 2.66 to 3.08 Å and 7 Ti at 3.15 to 3.68 Å", "replaces_atom": 162, "counts_as_the_interface": true, "energy_eV": {"r2SCAN": 0.29}, "electron_barrier_shift_eV": {"r2SCAN": -0.02}}, {"relaxed_in": "r2SCAN", "place": "the third atomic layer of TiSi", "sort": "in place of Ti", "height_over_the_boundary_A": 2.2, "neighbours": "7 Si at 2.61 to 2.99 Å and 8 Ti at 3.05 to 3.66 Å", "replaces_atom": 161, "counts_as_the_interface": true, "energy_eV": {"r2SCAN": 0.37}, "electron_barrier_shift_eV": {"r2SCAN": 0.0}}, {"relaxed_in": "r2SCAN", "place": "the third atomic layer of TiSi", "sort": "in place of Ti", "height_over_the_boundary_A": 2.2, "neighbours": "8 Si at 2.66 to 2.81 Å and 8 Ti at 3.18 to 3.67 Å", "replaces_atom": 147, "counts_as_the_interface": true, "energy_eV": {"r2SCAN": 0.39}, "electron_barrier_shift_eV": {"r2SCAN": 0.02}}, {"relaxed_in": "r2SCAN", "place": "the interior of TiSi", "sort": "in place of Ti", "height_over_the_boundary_A": 7.2, "neighbours": "7 Si at 2.61 to 2.78 Å and 10 Ti at 3.12 to 3.65 Å", "replaces_atom": 211, "counts_as_the_interface": false, "energy_eV": {"r2SCAN": 0.51}}, {"relaxed_in": "r2SCAN", "place": "the interior of TiSi", "sort": "in place of Ti", "height_over_the_boundary_A": 7.6, "neighbours": "7 Si at 2.60 to 2.86 Å and 10 Ti at 3.13 to 3.63 Å", "replaces_atom": 178, "counts_as_the_interface": false, "energy_eV": {"r2SCAN": 0.42, "HSE06": 0.43}}], "change_in_an_electrons_potential_energy": {"about": "In r²SCAN, with the dopant on that lowest site: the median over the other atoms in slices of 4 Å, against the deep atoms of Si.", "height_over_the_boundary_A": [-29, -26, -22, -18, -14, -10, -6, -2, 2, 6, 10, 14, 16], "eV": [0.0, 0.0, 0.0, 0.0, 0.0, 0.0, 0.0, 0.0, 0.02, 0.01, 0.01, 0.01, 0.01]}, "structures": {"about": "Cartesian positions in Å, both relaxed in r²SCAN. The doped one has the lowest site at the interface, and began from PET-MAD's relaxed structure. Atoms count from 1.", "cell": [[-7.6993, 0.0, 0.0], [-3.8496, -11.5489, 0.0], [0.0, 0.0, 59.9851]], "boundary_z": 36.85, "held_atoms": [1, 2, 9, 10, 17, 18, 25, 26, 33, 34, 41, 42, 49, 50, 51, 52, 53, 54, 55, 56, 57, 58, 59, 60, 201, 202, 203, 204, 205, 206, 208, 209, 235, 236, 237, 238, 239, 240, 242, 243], "clean": ["Si -3.858 -9.931 7.873", "Si -5.783 -1.884 9.159", "Si -9.633 -11.512 10.518", "Si -3.859 -3.852 11.878", "Si -3.859 -1.927 13.238", "Si -1.934 -5.774 14.599", "Si -1.934 -3.849 15.960", "Si -7.708 -7.699 17.322", "Si -3.858 -6.081 7.873", "Si -9.633 -9.583 9.159", "Si -9.633 -7.663 10.518", "Si -3.859 -0.001 11.878", "Si -7.708 -9.625 13.238", "Si -1.934 -1.924 14.599", "Si -5.784 -11.548 15.958", "Si -7.708 -3.849 17.321", "Si -7.708 -9.932 7.874", "Si -1.934 -1.884 9.160", "Si -5.783 -11.512 10.518", "Si -7.708 -3.851 11.878", "Si -7.708 -1.927 13.238", "Si -5.784 -5.774 14.599", "Si -5.784 -3.849 15.959", "Si -3.859 -7.699 17.322", "Si -7.708 -6.081 7.873", "Si -5.783 -9.584 9.159", "Si -5.783 -7.663 10.518", "Si -0.009 -0.001 11.878", "Si -3.859 -9.625 13.238", "Si -5.783 -1.924 14.598", "Si -9.633 -11.548 15.958", "Si -3.859 -3.849 17.321", "Si -7.708 -2.232 7.874", "Si -5.783 -5.734 9.159", "Si -5.783 -3.814 10.518", "Si -3.859 -7.701 11.877", "Si -3.859 -5.776 13.238", "Si -9.633 -9.622 14.599", "Si -9.633 -7.698 15.961", "Si -7.709 -11.548 17.319", "Si -3.858 -2.232 7.874", "Si -1.933 -5.734 9.159", "Si -1.934 -3.813 10.518", "Si -7.708 -7.701 11.877", "Si -7.708 -5.776 13.238", "Si -5.784 -9.622 14.599", "Si -5.784 -7.698 15.960", "Si -3.859 -11.548 17.318", "H -3.858 -11.405 7.670", "H -3.859 -9.365 6.500", "H -3.858 -5.515 6.500", "H -3.858 -7.554 7.671", "H -7.708 -9.365 6.501", "H -7.708 -11.405 7.671", "H -7.708 -7.554 7.670", "H -7.708 -5.514 6.500", "H -7.708 -3.705 7.672", "H -7.708 -1.666 6.501", "H -3.858 -1.666 6.501", "H -3.858 -3.705 7.672", "Si -7.708 -5.774 18.683", "Si -5.784 -9.627 20.043", "Si -5.783 -7.702 21.402", "Si -0.009 -0.003 22.768", "Si -3.858 -9.627 24.128", "Si -5.785 -1.927 25.503", "Si -5.781 -0.001 26.867", "Si -3.852 -3.879 28.206", "Si -7.708 -1.923 18.679", "Si -5.783 -5.774 20.045", "Si -5.784 -3.845 21.402", "Si -3.859 -7.702 22.764", "Si -3.860 -5.769 24.112", "Si -9.632 -9.630 25.491", "Si -9.638 -7.693 26.830", "Si -7.702 -11.546 28.231", "Si -3.859 -5.773 18.683", "Si -9.634 -9.626 20.043", "Si -9.633 -7.701 21.402", "Si -3.860 -0.003 22.767", "Si -7.709 -9.627 24.127", "Si -1.935 -1.923 25.498", "Si -5.781 -11.544 26.862", "Si -7.721 -3.861 28.213", "Si -3.859 -1.923 18.679", "Si -1.934 -5.773 20.044", "Si -1.934 -3.844 21.401", "Si -7.708 -7.703 22.762", "Si -7.708 -5.773 24.112", "Si -5.784 -9.626 25.488", "Si -5.784 -7.685 26.825", "Si -3.857 -11.543 28.232", "Si -7.709 -9.625 18.682", "Si -1.934 -1.922 20.039", "Si -1.934 -0.002 21.406", "Si -7.709 -3.843 22.763", "Si -7.708 -1.925 24.136", "Si -5.784 -5.766 25.470", "Si -5.787 -3.861 26.856", "Si -3.865 -7.692 28.187", "Si -3.859 -9.625 18.681", "Si -5.784 -1.923 20.040", "Si -5.785 -0.001 21.405", "Si -3.859 -3.842 22.761", "Si -3.861 -1.923 24.135", "Si -1.934 -5.775 25.467", "Si -1.935 -3.863 26.839", "Si -7.708 -7.675 28.177", "Si -3.834 -1.960 29.558", "Si -1.946 -5.809 30.969", "Si -1.917 -3.900 32.336", "Si -7.688 -7.703 33.789", "Si -7.536 -5.810 35.227", "Si -4.627 -9.305 37.504", "Si -7.704 -9.576 29.544", "Si -1.930 -1.958 30.955", "Si -5.820 -11.521 32.233", "Si -7.665 -3.937 33.686", "Si -7.725 -1.875 34.763", "Si -5.546 -5.709 36.749", "Si -7.713 -1.939 29.573", "Si -5.799 -5.791 30.933", "Si -5.770 -3.879 32.291", "Si -3.909 -7.658 33.743", "Si -3.757 -5.735 35.166", "Si -9.731 -9.607 36.410", "Si -3.865 -9.591 29.568", "Si -5.763 -1.968 30.894", "Si -9.607 -11.525 32.125", "Si -3.862 -3.886 33.678", "Si -3.902 -1.893 34.922", "Si -1.785 -5.181 36.422", "Si -3.862 -5.800 29.585", "Si -9.621 -9.547 30.902", "Si -9.637 -7.700 32.403", "Si -7.779 -11.535 33.571", "Si -7.758 -9.695 35.081", "Si -1.911 -1.661 36.153", "Si -7.728 -5.784 29.582", "Si -5.798 -9.578 30.922", "Si -5.808 -7.680 32.344", "Si -11.512 -11.526 33.430", "Si -3.900 -9.708 34.920", "Si -5.879 -1.820 36.225", "Si -10.914 -11.506 37.156", "Ti -4.500 -7.218 38.788", "Ti -10.299 -9.972 39.094", "Ti -1.637 -0.213 38.438", "Ti -7.243 -9.142 38.001", "Si -5.168 -9.632 39.776", "Si -9.566 -7.716 37.968", "Si -8.085 -11.374 38.860", "Ti -6.217 -5.627 41.394", "Ti -4.461 -8.285 41.789", "Ti -7.342 -10.124 41.067", "Ti -9.154 -7.418 40.612", "Si -3.677 -6.067 40.881", "Si -6.653 -7.752 40.055", "Si -9.891 -9.631 41.631", "Ti -6.252 -1.584 38.875", "Ti -4.589 -4.208 39.148", "Ti -7.573 -6.041 38.372", "Ti -1.547 -3.304 38.162", "Si -7.106 -3.908 39.760", "Si -3.768 -2.017 38.203", "Si -6.699 -3.687 37.422", "Si -2.442 -5.573 38.844", "Ti -4.274 -11.388 41.417", "Ti -6.360 -2.520 41.804", "Ti -1.608 -4.359 41.050", "Ti -3.332 -1.653 40.736", "Si -5.553 -0.270 40.892", "Si -0.796 -1.966 40.119", "Si -4.127 -3.877 41.646", "Si -5.817 -10.706 36.060", "Si -7.009 -7.982 42.409", "Ti -8.041 -3.951 44.092", "Ti -6.277 -6.632 44.466", "Ti -9.178 -8.443 43.778", "Ti -3.259 -5.760 43.397", "Si -8.807 -6.306 45.092", "Si -5.502 -4.405 43.543", "Si -8.435 -6.089 42.733", "Si -4.030 -7.981 44.320", "Ti -2.165 -2.271 46.767", "Ti -8.088 -4.965 47.145", "Ti -3.293 -6.780 46.456", "Ti -5.072 -4.099 46.066", "Si -2.927 -4.641 47.770", "Si -7.316 -2.735 46.230", "Si -2.535 -4.412 45.436", "Si -5.842 -6.319 47.005", "Ti -3.985 -0.604 49.421", "Ti -2.210 -3.310 49.804", "Ti -5.107 -5.107 49.157", "Ti -6.876 -2.434 48.763", "Si -4.719 -2.963 50.497", "Si -1.430 -1.076 48.913", "Si -4.356 -2.752 48.125", "Si -7.660 -4.658 49.681", "Ti -9.635 -10.484 52.133", "Ti -4.007 -1.614 52.528", "Ti -6.910 -3.435 51.829", "Ti -0.989 -0.756 51.433", "Si -6.541 -1.296 53.156", "Si -7.087 -10.945 51.591", "Si -6.147 -1.068 50.814", "Si -1.759 -2.974 52.371", "Si -4.125 -10.956 53.485", "Si -1.207 -2.220 42.437", "Ti -6.129 -9.712 44.083", "Ti -0.489 -0.851 44.480", "Ti -3.399 -2.672 43.774", "Ti -9.024 -11.529 43.401", "Si -3.029 -0.530 45.101", "Si -3.569 -10.170 43.543", "Si -2.627 -0.305 42.766", "Si -5.946 -2.209 44.328", "Ti -7.948 -8.043 46.763", "Ti -6.158 -10.738 47.150", "Ti -5.216 -1.004 46.460", "Ti -10.848 -9.870 46.065", "Si -8.703 -10.412 47.772", "Si -5.394 -8.511 46.228", "Si -8.310 -10.184 45.439", "Si -7.762 -0.543 47.011", "Ti -9.760 -6.379 49.422", "Ti -7.983 -9.082 49.804", "Ti -10.882 -10.882 49.160", "Ti -4.953 -8.207 48.763", "Si -10.494 -8.737 50.497", "Si -7.205 -6.851 48.911", "Si -10.134 -8.525 48.124", "Si -5.734 -10.431 49.683", "Ti -3.860 -4.710 52.133", "Ti -9.781 -7.388 52.528", "Ti -4.986 -9.209 51.829", "Ti -6.764 -6.531 51.433", "Si -4.616 -7.071 53.156", "Si -9.012 -5.170 51.591", "Si -4.222 -6.841 50.812", "Si -7.533 -8.748 52.371", "Si -6.050 -5.181 53.485"], "doped": ["Si -3.858 -9.931 7.818", "Si -5.783 -1.884 9.104", "Si -9.631 -11.513 10.464", "Si -3.856 -3.853 11.824", "Si -3.855 -1.928 13.185", "Si -1.930 -5.776 14.548", "Si -1.929 -3.851 15.909", "Si -7.703 -7.702 17.272", "Si -3.858 -6.081 7.818", "Si -9.633 -9.583 9.104", "Si -9.631 -7.662 10.463", "Si -3.856 -0.002 11.825", "Si -7.705 -9.626 13.185", "Si -1.930 -1.926 14.547", "Si -5.779 -11.550 15.907", "Si -7.703 -3.852 17.271", "Si -7.708 -9.932 7.818", "Si -1.934 -1.884 9.104", "Si -5.782 -11.513 10.464", "Si -7.706 -3.852 11.824", "Si -7.705 -1.928 13.185", "Si -5.780 -5.776 14.548", "Si -5.778 -3.851 15.909", "Si -3.853 -7.701 17.272", "Si -7.708 -6.081 7.818", "Si -5.783 -9.583 9.104", "Si -5.781 -7.663 10.464", "Si -0.007 -0.002 11.825", "Si -3.855 -9.626 13.185", "Si -5.780 -1.926 14.547", "Si -9.628 -11.550 15.907", "Si -3.853 -3.852 17.271", "Si -7.708 -2.232 7.819", "Si -5.783 -5.734 9.103", "Si -5.781 -3.814 10.464", "Si -3.856 -7.701 11.824", "Si -3.855 -5.778 13.186", "Si -9.629 -9.624 14.547", "Si -9.628 -7.700 15.910", "Si -7.703 -11.551 17.269", "Si -3.858 -2.232 7.819", "Si -1.933 -5.733 9.103", "Si -1.932 -3.814 10.464", "Si -7.706 -7.701 11.824", "Si -7.705 -5.777 13.186", "Si -5.780 -9.624 14.547", "Si -5.779 -7.700 15.910", "Si -3.853 -11.551 17.268", "H -3.858 -11.404 7.615", "H -3.859 -9.365 6.445", "H -3.858 -5.515 6.445", "H -3.858 -7.554 7.615", "H -7.708 -9.365 6.445", "H -7.708 -11.405 7.616", "H -7.708 -7.554 7.614", "H -7.708 -5.514 6.445", "H -7.708 -3.705 7.617", "H -7.708 -1.666 6.446", "H -3.858 -1.666 6.445", "H -3.858 -3.705 7.617", "Si -7.702 -5.777 18.634", "Si -5.776 -9.631 19.994", "Si -5.775 -7.707 21.354", "Si -0.001 -0.007 22.722", "Si -3.848 -9.632 24.082", "Si -5.774 -1.931 25.458", "Si -5.770 -0.005 26.824", "Si -3.839 -3.886 28.160", "Si -7.702 -1.926 18.630", "Si -5.777 -5.777 19.997", "Si -5.776 -3.849 21.355", "Si -3.850 -7.707 22.717", "Si -3.849 -5.775 24.066", "Si -9.622 -9.635 25.447", "Si -9.626 -7.699 26.788", "Si -7.690 -11.551 28.189", "Si -3.852 -5.777 18.634", "Si -9.627 -9.629 19.994", "Si -9.625 -7.705 21.355", "Si -3.852 -0.007 22.721", "Si -7.699 -9.632 24.082", "Si -1.925 -1.927 25.453", "Si -5.769 -11.549 26.819", "Si -7.708 -3.868 28.167", "Si -3.852 -1.926 18.630", "Si -1.927 -5.777 19.996", "Si -1.925 -3.848 21.354", "Si -7.699 -7.708 22.715", "Si -7.698 -5.779 24.066", "Si -5.773 -9.630 25.444", "Si -5.772 -7.691 26.783", "Si -3.846 -11.549 28.191", "Si -7.702 -9.628 18.632", "Si -1.927 -1.926 19.991", "Si -1.926 -0.006 21.359", "Si -7.700 -3.848 22.717", "Si -7.699 -1.929 24.090", "Si -5.773 -5.772 25.425", "Si -5.775 -3.866 26.810", "Si -3.852 -7.698 28.146", "Si -3.852 -9.628 18.632", "Si -5.777 -1.926 19.992", "Si -5.776 -0.005 21.358", "Si -3.850 -3.846 22.715", "Si -3.851 -1.928 24.089", "Si -1.923 -5.781 25.422", "Si -1.922 -3.869 26.793", "Si -7.696 -7.681 28.136", "Si -3.819 -1.967 29.511", "Si -1.933 -5.811 30.927", "Si -1.909 -3.905 32.301", "Si -7.683 -7.706 33.747", "Si -7.553 -5.807 35.188", "Si -4.535 -9.285 37.456", "Si -7.691 -9.581 29.505", "Si -1.916 -1.969 30.911", "Si -5.795 -11.535 32.191", "Si -7.653 -3.939 33.645", "Si -7.702 -1.881 34.734", "Si -5.576 -5.742 36.723", "Si -7.698 -1.948 29.529", "Si -5.786 -5.796 30.892", "Si -5.757 -3.885 32.252", "Si -3.898 -7.652 33.708", "Si -3.767 -5.737 35.149", "Si -9.726 -9.669 36.372", "Si -3.853 -9.597 29.529", "Si -5.746 -1.979 30.848", "Si -9.582 -11.537 32.078", "Si -3.855 -3.896 33.647", "Si -3.888 -1.908 34.897", "Si -1.796 -5.210 36.416", "Si -3.849 -5.805 29.542", "Si -9.608 -9.553 30.863", "Si -9.630 -7.700 32.360", "Si -7.755 -11.562 33.528", "Si -7.713 -9.719 35.015", "Si -1.892 -1.682 36.120", "Si -7.715 -5.788 29.540", "Si -5.785 -9.585 30.887", "Si -5.797 -7.684 32.307", "Si -11.482 -11.542 33.384", "Si -3.850 -9.713 34.857", "Si -5.861 -1.861 36.212", "Si -10.914 -11.551 37.127", "Ti -4.502 -7.207 38.784", "Ti -10.288 -9.987 39.070", "Ti -1.629 -0.225 38.412", "Zr -7.281 -9.086 37.856", "Si -5.157 -9.627 39.739", "Si -9.670 -7.658 37.920", "Si -8.090 -11.404 38.864", "Ti -6.223 -5.617 41.402", "Ti -4.465 -8.289 41.780", "Ti -7.339 -10.123 41.056", "Ti -9.158 -7.414 40.585", "Si -3.683 -6.064 40.887", "Si -6.641 -7.737 40.072", "Si -9.891 -9.628 41.615", "Ti -6.256 -1.594 38.866", "Ti -4.607 -4.206 39.154", "Ti -7.595 -6.014 38.397", "Ti -1.545 -3.299 38.146", "Si -7.115 -3.901 39.764", "Si -3.768 -2.031 38.194", "Si -6.706 -3.702 37.415", "Si -2.457 -5.544 38.869", "Ti -4.282 -11.381 41.403", "Ti -6.365 -2.516 41.805", "Ti -1.612 -4.349 41.065", "Ti -3.335 -1.655 40.735", "Si -5.560 -0.272 40.885", "Si -0.802 -1.965 40.114", "Si -4.133 -3.873 41.650", "Si -5.730 -10.733 36.014", "Si -7.011 -7.983 42.410", "Ti -8.046 -3.949 44.088", "Ti -6.281 -6.630 44.465", "Ti -9.183 -8.443 43.773", "Ti -3.263 -5.758 43.398", "Si -8.810 -6.305 45.090", "Si -5.505 -4.401 43.547", "Si -8.441 -6.092 42.730", "Si -4.033 -7.981 44.314", "Ti -2.168 -2.269 46.764", "Ti -8.090 -4.964 47.144", "Ti -3.296 -6.779 46.454", "Ti -5.074 -4.096 46.067", "Si -2.929 -4.640 47.770", "Si -7.318 -2.734 46.228", "Si -2.537 -4.410 45.435", "Si -5.843 -6.318 47.004", "Ti -3.987 -0.603 49.420", "Ti -2.211 -3.309 49.804", "Ti -5.108 -5.106 49.157", "Ti -6.877 -2.433 48.762", "Si -4.720 -2.963 50.497", "Si -1.432 -1.075 48.912", "Si -4.357 -2.751 48.125", "Si -7.661 -4.658 49.681", "Ti -9.635 -10.484 52.133", "Ti -4.007 -1.614 52.528", "Ti -6.910 -3.435 51.829", "Ti -0.989 -0.756 51.433", "Si -6.541 -1.296 53.156", "Si -7.087 -10.945 51.591", "Si -6.147 -1.068 50.813", "Si -1.759 -2.974 52.371", "Si -4.125 -10.956 53.485", "Si -1.209 -2.211 42.436", "Ti -6.130 -9.711 44.080", "Ti -0.491 -0.847 44.478", "Ti -3.401 -2.667 43.774", "Ti -9.024 -11.525 43.394", "Si -3.030 -0.526 45.100", "Si -3.570 -10.168 43.533", "Si -2.630 -0.300 42.760", "Si -5.948 -2.204 44.328", "Ti -7.949 -8.043 46.762", "Ti -6.160 -10.736 47.149", "Ti -5.217 -1.002 46.459", "Ti -10.850 -9.868 46.060", "Si -8.705 -10.411 47.771", "Si -5.396 -8.509 46.225", "Si -8.312 -10.182 45.435", "Si -7.764 -0.541 47.009", "Ti -9.761 -6.379 49.420", "Ti -7.985 -9.082 49.803", "Ti -10.883 -10.882 49.159", "Ti -4.954 -8.207 48.761", "Si -10.495 -8.737 50.496", "Si -7.206 -6.851 48.910", "Si -10.136 -8.525 48.123", "Si -5.735 -10.430 49.682", "Ti -3.860 -4.710 52.133", "Ti -9.781 -7.388 52.528", "Ti -4.986 -9.209 51.829", "Ti -6.764 -6.531 51.433", "Si -4.616 -7.071 53.156", "Si -9.012 -5.170 51.591", "Si -4.223 -6.841 50.811", "Si -7.533 -8.748 52.371", "Si -6.050 -5.181 53.485"]}, "run_times": ["r²SCAN relaxation in our DFT code, 14 runs (243 to 244 atoms): 410 to 603 s each on 16 vCPUs (AMD EPYC).", "search of the dopant's sites with the learned potential PET-MAD (243 atoms): 1,173 s on 16 vCPUs (AMD EPYC).", "r²SCAN single point in our DFT code, 8 runs (2 to 243 atoms): 3 to 232 s each on 16 vCPUs (AMD EPYC).", "r²SCAN single point in our DFT code, 11 runs (243 to 486 atoms): 267 to 776 s each on 32 vCPUs (AMD EPYC).", "run in our DFT code that needed a larger machine (244 atoms): 549 s on 16 vCPUs (AMD EPYC).", "r²SCAN relaxation in our DFT code, 4 runs (244 to 486 atoms): 587 to 929 s each on 32 vCPUs (AMD EPYC).", "run in our DFT code that needed a larger machine (244 atoms): 676 s on 60 vCPUs (Intel Xeon).", "r²SCAN single point in our DFT code (244 atoms): 810 s on 60 vCPUs (Intel Xeon).", "HSE06 single point in our DFT code, 3 runs (243 atoms): 233 to 288 s each on 60 vCPUs (AMD EPYC, Intel Xeon).", "HSE06 single point in our DFT code, 3 runs (243 atoms): 135 to 156 s each on 32 vCPUs (AMD EPYC).", "r²SCAN band edges of a bulk crystal in our DFT code, 2 runs (2 atoms): 5 s each on 16 vCPUs (AMD EPYC).", "HSE06 band edges of a bulk crystal in our DFT code (2 atoms): 7 s on 16 vCPUs (AMD EPYC)."]}